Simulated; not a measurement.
{"formula": "Au2In", "space_group": "I4/mmm", "property": "surface energy and work function", "of": {"face": "(0 0 1)", "terminations": ["half a plane of In, with Au at 1.40 Å beneath it as cut", "half a plane of In, with Au at 1.40 Å beneath it as cut"]}, "method": {"name": "r²SCAN on a slab", "program": "dft"}, "notes": ["The cut leaves half of one plane on each side, and a face that ends in a whole plane can have very different values.", "The cut breaks 36.2 Au–In (2.81 to 2.98 Å) and 7.2 Au–Au (2.81 Å) bonds per nm², for the two new faces together.", "The slab's two sides end in the same planes, but their atoms may lie differently, so its energy and stress are their means, and any pair of numbers has one for each.", "The slab is bare and stoichiometric. A learned potential (PET-OMat) chose its cut and starting positions, from which r²SCAN relaxed it.", "The values leave out spin–orbit coupling."], "caution": "Some of these results are doubtful; see the notes after them.", "structure": {"cell": {"a": 3.716, "c": 8.435}, "sites": [["Au", "4e", 0, 0, 0.3334], ["In", "2a", 0, 0, 0]], "relaxed_in": "r²SCAN", "starting_structure": "a calculated one, made by putting other elements into a structure from the Materials Project or the Crystallography Open Database and relaxing it with the learned potential PET-OMat", "slab": {"atoms": 24, "thickness_A": 16.9, "surface_cell": {"a": 3.72, "b": 7.43, "gamma": 90.0}}}, "values": {"mean_surface_energy_J_per_m2": null, "work_function_eV": null}, "ground_state": {"method": "r²SCAN", "program": "dft", "energy_above_hull_meV_per_atom": 11, "magnetic_order": "none"}, "notes_on_the_results": {"notes": ["More than 3.5 Å below the face, neighbouring atoms move 2.0 Å against each other as the slab relaxes, so it may no longer be a piece of this crystal. So its figures are unreliable, and none is given as a value."], "on_the_method": {"known_error": "None applies, since it gives no value."}}, "run_times": {"this_property": ["The learned potential PET-OMat, first guess at the structure, which DFT may not use (3 atoms): 8 s on 4 vCPUs (AMD EPYC).", "The learned potential PET-OMat, screening and relaxations of candidate slabs, 3 runs (at most 112 atoms): from 39 s (1 face) to 4.0 min (13 faces) on 16 vCPUs (AMD EPYC), summing to 5.4 min.", "r²SCAN relaxation in a fixed cell, 4 runs (cell with vacuum): from 13 s (18 atoms, 64 k-points, 5 steps) to 2.1 min (24 atoms, 50 k-points, 11 steps) on 16 vCPUs, summing to 3.8 min.", "r²SCAN single point, 5 runs: from 25 s (6 atoms, 1,760 k-points) to 3.1 min (30 atoms, 88 k-points, cell with vacuum) on 16 vCPUs, summing to 5.7 min.", "r²SCAN single point, 3 runs: from 34 s (3 atoms, 3,025 k-points) to 48 s (12 atoms, 225 k-points, cell with vacuum) on 4 vCPUs (Intel Xeon), summing to 2.0 min.", "Together these used 4.1 vCPU-hours.", "These runs were for 4 cuts of its faces together."]}}